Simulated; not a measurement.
{"formula": "FeRh2Se4", "space_group": "C2/m", "property": "surface energy and work function", "of": {"face": "(2 0 -1)", "termination": "Se, with Rh at 0.30 Å, Se at 0.60 Å and Fe at 1.69 Å beneath it as cut"}, "method": {"name": "r²SCAN on a slab", "program": "dft", "known_error": "In our r²SCAN tests on four faces of Fe and Ni, work functions were 0.25 to 1.0 eV too low, and Fe's mean surface energy matched measurement; other magnets' are untested."}, "notes": ["The slab was started in the crystal's magnetic order, and no other was tried at the face.", "The surface stress is rough: in our test on one face of a metal, it went from 0.8 to 1.9 N/m with the mesh and the thickness.", "The moments are sizes, for each element's outermost atoms, however deep those lie. Each is within a sphere whose radius is about 0.4 of its atom's shortest bond, so a change in that bond at the face changes the value by that alone.", "The cut breaks 8.4 Rh–Se (2.55 Å) bonds per nm², for the two new faces together.", "The slab is bare and stoichiometric. A learned potential (PET-OMat) chose its cut and starting positions, from which r²SCAN relaxed it. A reconstruction may have been missed, and no other thickness was tried.", "The remaining notes are on the crystal's structure and ground state.", "A non-collinear magnetic order, of which none was calculated, may be lower.", "r²SCAN's large moments can open a gap in a chalcogenide or pnictide of Fe, Co or Ni that is really a metal, as FeSe is, though a real gap may also be over twice as wide.", "r²SCAN can choose the wrong magnetic order, or give one to a crystal that really has none."], "values": {"surface_energy_J_per_m2": 0.49, "work_function_eV": 5.04, "tensile_surface_stress_averaged_over_directions_N_per_m": 0.7, "outer_atoms_move_out_from_slab_middle_A": {"Se": -0.04}, "moment_within_spheres_of_topmost_atoms_μB": {"Fe": 3.24}, "their_moment_within_spheres_in_the_crystal_μB": {"Fe": 3.25}}, "structure": {"cell": {"a": 12.927, "b": 3.718, "c": 6.471, "beta": 120.75}, "sites": [["Fe", "2a", 0, 0, 0], ["Rh", "4i", 0.2559, 0, 0.2649], ["Se", "4i", 0.1328, 0, 0.4598], ["Se", "4i", 0.3676, 0, 0.0354]], "relaxed_in": "r²SCAN", "starting_structure": "a calculated one from the Materials Project", "slab": {"atoms": 28, "thickness_A": 11.2, "surface_cell": {"a": 3.72, "b": 12.79, "gamma": 90.0}}}, "ground_state": {"method": "r²SCAN", "program": "dft", "energy_above_hull_meV_per_atom": 41, "magnetic_order": "antiferromagnetic"}, "run_times": {"this_property": ["The learned potential PET-OMat, first guess at the structure, which DFT may not use (14 atoms): 12 s on 4 vCPUs (AMD EPYC).", "The learned potential PET-OMat, screening and relaxations of candidate slabs, 3 runs (at most 96 atoms): from 39 s (1 face) to 6.9 min (16 faces) on 16 vCPUs (AMD EPYC), summing to 9.3 min.", "r²SCAN relaxation in a fixed cell, 3 runs (28 atoms, spin-polarised, cell with vacuum): from 72 s (25 k-points, 5 steps) to 4.3 min (30 k-points, 16 steps) on 16 vCPUs (AMD EPYC), summing to 6.8 min.", "r²SCAN single point, 6 runs (spin-polarised): from 60 s (14 atoms, 900 k-points) to 1.9 min (28 atoms, 384 k-points) on 16 vCPUs (AMD EPYC), summing to 8.6 min.", "r²SCAN single point with band energies (28 atoms, 64 k-points, bands at 13 k-points, spin-polarised, cell with vacuum): 1.8 min on 16 vCPUs (AMD EPYC).", "Together these used 7.1 vCPU-hours.", "These runs were for 3 cuts of its faces together."]}}